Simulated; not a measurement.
{"formula": "Y4CoSb", "space_group": "P2_1/m", "property": "relaxed structure and formation energy", "method": {"name": "r²SCAN", "program": "dft", "known_error": "On magnetic metals in our tests, it missed measured formation enthalpies by 0.08 eV per atom and volumes by 2% on average. Its competing phases and elements may have used any of our builds. Put on one zero, their energies agreed within 0.13 meV per atom in nine of ten, but about one magnetic run in fifty ended in another state."}, "notes": ["A learned potential took the relaxation's first steps, and DFT finished it. No distortion of lower symmetry was looked for, except any that an order of spins or orbitals brings, so the crystal may be unstable against one.", "The values with spin–orbit coupling rest on a further run, with no atom moved and the spins started along c. All the others leave it out.", "The hull is built from a list of measured and predicted phases of these elements, in the same method. Most of those were relaxed by a learned potential and then loosely by DFT, which in a few left the potential's cell as it was.", "In our tests the cohesive energies of 22 transition metals missed by 0.4 eV per atom on average, and a compound carries its elements' errors in proportion.", "The states at the Fermi level are averaged over about 0.1 eV.", "A label such as Y1 counts that element's sites, in the structure's order.", "The formation energy is relative to hcp Y (ferromagnetic in r²SCAN, unlike the real metal; the moments lower that metal by about 40 meV per Y atom), ferromagnetic fcc Co (lower in r²SCAN than its usual form) and rhombohedral Sb.", "Our list of phases has no other structure of this formula, so none was compared.", "r²SCAN puts the magnetic metals Cr, Fe and Co too low in energy beside many of their compounds, so one that has been made can seem unstable, most of all where that element is among its competing phases. In our tests, the formation energies of CoSb, Co₂P, Zr₂Co, HfCo₂, FeGe, FeSi and Cr₃Si lay about 0.1 to 0.2 eV per atom above measured ones, but those of Pt's alloys with Cr or Fe (CrPt₃, FePt, FePt₃ and Fe₃Pt) lay about as far below.", "r²SCAN can give a metal moments that are too large, or that the real one lacks, and can choose the wrong order."], "structure": {"cell": {"a": 6.062, "b": 6.534, "c": 8.673, "beta": 110.42}, "sites": [["Y", "2e", 0.0557, 0.25, 0.4009], ["Y", "2e", 0.098, 0.25, 0.8874], ["Y", "4f", 0.4984, 0.5012, 0.2988], ["Co", "2e", 0.768, 0.25, 0.5734], ["Sb", "2e", 0.6978, 0.25, 0.0427]], "relaxed_in": "r²SCAN", "before_relaxation": {"source": "a calculated one from the Alexandria database", "space_group": "P2_1/m", "cell": {"a": 6.074, "b": 6.536, "c": 8.567, "beta": 109.73}, "sites": [["Y", "2e", 0.0569, 0.25, 0.409], ["Y", "2e", 0.0963, 0.25, 0.877], ["Y", "4f", 0.487, 0.5008, 0.2952], ["Co", "2e", 0.7615, 0.25, 0.5693], ["Sb", "2e", 0.7039, 0.25, 0.0471]]}}, "values": {"formation_energy_eV_per_atom": -0.462, "energy_above_hull_meV_per_atom": 78, "cohesive_energy_eV_per_atom": 4.42, "band_gap_eV": 0.0, "states_at_fermi_level_per_eV_per_atom": 0.43, "unenhanced_sommerfeld_coefficient_mJ_per_K2_per_mol_of_atoms": 1.01, "density_g_per_cm3": 5.53, "volume_Å3_per_atom": 26.83, "magnetic_order": "antiferromagnetic", "kind_of_order_is_decided_in_this_method": true, "net_moment_μB_per_formula_unit": 0.0, "formation_energy_with_spin_orbit_eV_per_atom": -0.462, "band_gap_with_spin_orbit_eV": 0.0, "states_at_fermi_level_with_spin_orbit_per_eV_per_atom": 0.43, "dimensions_of_bonding": 3, "is_polar": false, "nearest_neighbours_Å": {"Y–Co": 2.66, "Y–Sb": 3.11}, "neighbours": {"Y1": "3 Co (1 at 2.66 and 2 at 3.42 Å), 1 Sb at 3.11 Å and 6 Y (2 at 3.44, 2 at 3.51 and 2 at 3.58 Å)", "Y2": "1 Co at 2.76 Å and 4 Sb (1 at 3.16, 1 at 3.41 and 2 at 3.47 Å)", "Y3": "2 Co at 2.78 and 2.88 Å (104° apart), 2 Sb at 3.22 and 3.31 Å and 6 Y at 3.25 to 3.58 Å", "Co": "8 Y (6 at 2.66 to 2.88 and 2 at 3.42 Å)", "Sb": "9 Y at 3.11 to 3.47 Å"}, "shortest_distances_of_other_pairs_Å": {"Sb–Sb": 3.97}, "lowest_mixture_of_other_formulas": [{"formula": "Y5CoSb2", "space_group": "Pnma", "share_of_atoms": 0.667, "formation_energy_eV_per_atom": -0.781, "structure_is_by_analogy": true}, {"formula": "YCo", "space_group": "R-3m", "share_of_atoms": 0.167, "formation_energy_eV_per_atom": -0.116, "structure_is_from": "the Materials Project"}, {"formula": "Y", "share_of_atoms": 0.167}], "energy_above_that_mixture_meV_per_atom": 78}, "run_times": {"relaxation_and_ground_state": ["The learned potential PET-OMat, first guess at the structure, which DFT may not use (12 atoms): 9 s on 4 vCPUs (AMD EPYC).", "r²SCAN single point, 3 runs (12 atoms): from 24 s (96 k-points, light settings) to 67 s (30 k-points, spin-polarised) on 4 vCPUs (Intel Xeon), summing to 2.2 min.", "r²SCAN single point, 26 runs (spin-polarised): from 9 s (12 atoms, 96 k-points, light settings) to 3.2 min (24 atoms, 60 k-points, light settings) on 16 vCPUs, summing to 21 min.", "r²SCAN relaxation, 3 runs (spin-polarised): from 46 s (24 atoms, 72 k-points, 6 steps) to 2.5 min (12 atoms, 144 k-points, 7 steps) on 16 vCPUs, summing to 4.0 min.", "r²SCAN single point with band energies (24 atoms, 150 k-points, bands at 134 k-points, spin-polarised): 1.9 min on 16 vCPUs (AMD EPYC).", "r²SCAN single point with density of states (24 atoms, 36 k-points, 288-point k-mesh for the density of states, spin-polarised): 44 s on 16 vCPUs (AMD EPYC).", "r²SCAN+SOC single point with density of states (24 atoms, 36 k-points, 288-point k-mesh for the density of states): 5.0 min on 16 vCPUs (Intel Xeon).", "Together these used 8.9 vCPU-hours."]}}